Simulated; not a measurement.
{"formula": "CaZnPb", "space_group": "P6_3mc", "property": "plasma frequency and Fermi velocity", "method": {"name": "r²SCAN", "program": "The DFT code and BoltzTraP2 26.3.1", "known_error": "In our tests on 28 metals, its plasma frequencies missed the measured ones by 13% in the median and were mostly too high, most of all in the magnets Fe and FeSn, at 1.7 and 2.6 times the measured."}, "notes": ["BoltzTraP2 interpolated the bands from 294 irreducible k-points. The sums over the Fermi surface are at 300 K, without spin–orbit coupling. The plasma frequency is Drude's, unscreened. All electrons are taken to have one mean free path λ, which isn't calculated. Correlations that make electrons heavier are left out."], "caution": "The crystal's structure or ground state is in some doubt; see the notes after the results.", "structure": {"cell": {"a": 4.726, "c": 7.691}, "sites": [["Ca", "2a", 0, 0, 0], ["Zn", "2b", "1/3", "2/3", 0.1861], ["Pb", "2b", "1/3", "2/3", 0.7822]], "relaxed_in": "r²SCAN", "starting_structure": "a calculated one from the Materials Cloud three-dimensional crystals database, as copied in the data set Massive Atomic Diversity"}, "values": {"plasma_frequency_eV": 1.54, "rms_fermi_velocity_1e5_m_per_s": 4.84, "resistivity_times_mean_free_path_1e-16_ohm_m2": 106, "lowest_plasma_frequency_eV": 1.11, "highest_plasma_frequency_eV": 1.72, "resistivity_times_mean_free_path_along_best_axis_1e-16_ohm_m2": 87.8, "resistivity_times_mean_free_path_along_worst_axis_1e-16_ohm_m2": 186}, "ground_state": {"method": "r²SCAN", "program": "dft", "energy_above_hull_meV_per_atom": 0, "magnetic_order": "none"}, "notes_on_the_results": {"notes": ["The plasma frequency is 1.72 eV in the ab plane and 1.11 along c, with a root mean square of 1.54. On their own k-mesh, these sums have 0.096 states per eV and atom at the Fermi level.", "The resistivity times λ is 87.8 × 10⁻¹⁶ Ω m² in the ab plane and 186 along c, with a harmonic mean of 106.", "The remaining notes are on the crystal's structure and ground state.", "Learned potentials relaxed some other structures of this formula and put them higher, and DFT didn't calculate them, so one may still be lower.", "Spin–orbit coupling takes the ground state's density of states at the Fermi level from 0.10 to 0.13 per eV per atom."]}, "run_times": {"this_property": ["r²SCAN single point with band energies, 2 runs (6 atoms, 405 k-points): 19 s (bands at 56 k-points) and 28 s (bands at 120 k-points) on 4 vCPUs (AMD EPYC).", "r²SCAN single point with band energies, 3 runs (6 atoms, 405 k-points): from 9 s (bands at 320 k-points) to 11 s (bands at 294 k-points) on 16 vCPUs (AMD EPYC), summing to 31 s.", "BoltzTraP2, band interpolation and Boltzmann transport, 3 runs (6 atoms, 5 bands): from 4 s (56 irreducible k-points) to 5 s (294 irreducible k-points) on 4 vCPUs (AMD EPYC), summing to 13 s.", "Together these used 12 vCPU-minutes."]}}